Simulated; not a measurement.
{"formula": "NbSe2Cl2", "space_group": "P-1", "property": "Seebeck coefficient against doping and temperature", "of": {"carriers": "electrons"}, "method": {"name": "Boltzmann equation at a constant relaxation time, on r²SCAN's bands with spin–orbit coupling and without rVV10", "program": "The DFT code and BoltzTraP2 26.3.1", "known_error": "In our only tests with gaps over 1 eV in r²SCAN, on three oxides and TiCoSb, whose gaps reach 2.2 eV, it fell short of all 14 measured coefficients, typically by a third."}, "notes": ["BoltzTraP2 interpolated the bands from 527 k-points that symmetry leaves distinct, and misses further points near the edges by about 1 meV.", "Each mass is that of one parabolic band with as many electrons and the same conductivity or Seebeck coefficient. Those are of the electrons alone, and count the undoped crystal's own among them.", "The values without an axis are for grains of all orientations side by side. In so low a symmetry the axes are the conductivity's principal ones, which are found anew at each doping and temperature.", "While one sign of carrier conducts, the coefficient depends on how the relaxation time changes with energy, and not on its length. The second set of values has scattering in proportion to the density of states, which in doped crystals missed measurements by more, nearly always falling short, and sometimes had the wrong sign.", "The highest power factor is sought among the dopings of 10¹⁷ to 10²¹ per cm³ that give the coefficient the carriers' own sign, and leave the Fermi level within 0.5 eV of the gap.", "Doping only moves the Fermi level in the static crystal's bands, which is crude at 10²¹ per cm³. Phonon drag and polarons are left out, and whether the crystal can be so doped or so heated isn't calculated.", "The remaining notes are on the crystal's structure and ground state.", "The gap in r²SCAN+rVV10 is typically 20 to 30% too narrow, by our tests."], "caution": "Some of these results are doubtful; see the notes after them.", "structure": {"cell": {"a": 6.346, "b": 6.54, "c": 7.294, "alpha": 66.94, "beta": 68.6, "gamma": 60.99}, "sites": [["Nb", "2i", 0.128, 0.2427, -0.0001], ["Se", "2i", 0.0837, 0.6048, 0.6672], ["Se", "2i", 0.2684, 0.4539, 0.1455], ["Cl", "2i", 0.1594, 0.9871, 0.7836], ["Cl", "2i", 0.4229, 0.8534, 0.2175]], "relaxed_in": "r²SCAN+rVV10", "starting_structure": "a measured one from the Crystallography Open Database"}, "values": {"net_doping_per_cm3": [1e+18, 1e+19, 1e+20, 1e+21], "seebeck_coefficient_microvolt_per_K": {"300 K": [-664, -466, -270, -90], "600 K": [-727, -529, -330, -133], "900 K": [-592, -551, -355, -153]}, "seebeck_coefficient_with_scattering_by_density_of_states_microvolt_per_K": {"300 K": [-613, -415, -226, -80], "600 K": [-702, -504, -307, -120], "900 K": [-596, -536, -340, -142]}, "seebeck_coefficient_by_axis_microvolt_per_K": {"best conducting": {"300 K": [-665, -467, -271, -90], "600 K": [-727, -529, -331, -133], "900 K": [-721, -554, -355, -154]}, "second": {"300 K": [-680, -482, -289, -109], "600 K": [-743, -545, -346, -144], "900 K": [-104, -546, -363, -158]}, "third": {"300 K": [-631, -433, -236, -65], "600 K": [-696, -498, -300, -107], "900 K": [-259, -521, -332, -135]}}, "conductivity_over_relaxation_time_1e18_per_ohm_m_s": {"300 K": [0.018, 0.18, 1.8, 16], "600 K": [0.015, 0.15, 1.5, 13], "900 K": [0.017, 0.13, 1.3, 11]}, "conductivity_over_relaxation_time_by_axis_1e18_per_ohm_m_s": {"best conducting": {"300 K": [0.046, 0.46, 4.5, 39], "600 K": [0.038, 0.38, 3.8, 34], "900 K": [0.04, 0.32, 3.2, 29]}, "second": {"300 K": [0.0048, 0.048, 0.47, 4.9], "600 K": [0.0046, 0.046, 0.46, 4.5], "900 K": [0.0084, 0.042, 0.41, 3.8]}, "third": {"300 K": [0.0039, 0.039, 0.37, 2.3], "600 K": [0.0025, 0.025, 0.24, 1.8], "900 K": [0.0032, 0.019, 0.18, 1.5]}}, "undoped_seebeck_coefficient_microvolt_per_K": {"600 K": -322, "900 K": -260}, "undoped_seebeck_coefficient_with_scattering_by_density_of_states_microvolt_per_K": {"600 K": -369, "900 K": -306}, "undoped_seebeck_coefficient_by_axis_microvolt_per_K": {"best conducting": {"600 K": -1035, "900 K": -738}, "second": {"600 K": 695, "900 K": 440}, "third": {"600 K": 368, "900 K": 297}}, "undoped_conductivity_over_relaxation_time_1e18_per_ohm_m_s": {"600 K": 0.00016, "900 K": 0.01}, "undoped_conductivity_over_relaxation_time_by_axis_1e18_per_ohm_m_s": {"best conducting": {"600 K": 0.00027, "900 K": 0.018}, "second": {"600 K": 0.00016, "900 K": 0.0098}, "third": {"600 K": 4.8e-05, "900 K": 0.0031}}, "undoped_carriers_of_each_sign_per_cm3": {"600 K": 6700000000000000.0, "900 K": 5.3e+17}, "fermi_level_above_the_conduction_band_bottom_eV": {"300 K": [-0.14, -0.08, -0.01, 0.08], "600 K": [-0.33, -0.21, -0.09, 0.06], "900 K": [-0.52, -0.36, -0.18, 0.03]}, "conductivity_mass_in_electron_masses": {"300 K": [1.6, 1.6, 1.6, 1.8], "600 K": [1.9, 1.9, 1.9, 2.1], "900 K": [2.2, 2.2, 2.2, 2.5]}, "seebeck_mass_in_electron_masses": {"300 K": [3.7, 3.7, 3.7, 3.2], "600 K": [3.1, 3.1, 3.0, 2.6], "900 K": [2.5, 2.5, 2.4, 2.1]}, "highest_power_factor_over_relaxation_time_1e10_W_per_m_K2_s": {"300 K": 17, "600 K": 27, "900 K": 28}, "doping_at_that_power_factor_per_cm3": {"300 K": 4e+20, "600 K": 6e+20, "900 K": 7e+20}, "seebeck_coefficient_at_that_power_factor_microvolt_per_K": {"300 K": -166, "600 K": -183, "900 K": -191}, "gap_of_these_bands_eV": 1.18}, "ground_state": {"method": "r²SCAN+rVV10", "program": "dft", "energy_above_hull_meV_per_atom": 0, "magnetic_order": "none"}, "notes_on_the_results": {"notes": ["The undoped crystal's own electrons and holes change the coefficient by 10 μV/K or more up to 10¹⁸ per cm³ at 900 K, and the second set's often at heavier doping and lower temperature too. Those values hang on the gap, and on giving electrons and holes the same relaxation time. r²SCAN usually makes a gap too narrow. HSE06 gives these bands a gap of 1.87 eV.", "The bands have a gap of 1.18 eV, against a gap of 1.18 eV without spin–orbit coupling.", "Within 0.3 eV of their bottom, the conduction bands have minima at a point near k = (0.07, 0.53, 0.25) (2 valleys) and at Γ (one valley, 0.04 eV higher). Here k is in the reciprocal axes of the conventional cell. Valleys with a barrier of under 15 meV between them count as one.", "The undoped values hang on the gap, and the coefficient above all on the assumption that electrons and holes have the same relaxation time. At 600 K they hold only for a perfect crystal, since a real one's defects can outnumber so few carriers. At 600 K the coefficient can be tens of μV/K off, since the sums count no state over 18 kT from the Fermi level. At 300 K the gap is too wide for the sums to give them."]}, "run_times": {"this_property": ["r²SCAN single point, 2 runs (10 atoms): 7 s (48 k-points) and 22 s (180 k-points) on 4 vCPUs.", "r²SCAN single point with band energies, 3 runs (10 atoms, 48 k-points): from 19 s (bands at 30 k-points) to 38 s (bands at 190 k-points) on 4 vCPUs (Intel Xeon), summing to 80 s.", "r²SCAN+SOC single point with band energies (10 atoms, 48 k-points, bands at 92 k-points): 47 s on 4 vCPUs (AMD EPYC 9R45).", "r²SCAN+SOC single point with band energies (10 atoms, 48 k-points, bands at 300 k-points): 4 s on one H100 GPU.", "r²SCAN+SOC single point with band energies (10 atoms, 48 k-points, bands at 175 k-points): 53 s on 16 vCPUs (Intel Xeon).", "BoltzTraP2, band interpolation and Boltzmann transport (10 atoms, 6 bands, 527 irreducible k-points): 13 s on 4 vCPUs (AMD EPYC).", "BoltzTraP2, band interpolation and search for valleys (10 atoms, 6 bands, 527 irreducible k-points): 5 s on 4 vCPUs (AMD EPYC).", "Together these used 26 vCPU-minutes and 4 s of an H100."]}}